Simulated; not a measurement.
{"formula": "PtGeSeS2", "space_group": "C2/m", "property": "Seebeck coefficient against doping and temperature", "of": {"carriers": "holes"}, "method": {"name": "Boltzmann equation at a constant relaxation time, on r²SCAN's bands with spin–orbit coupling and without rVV10", "program": "The DFT code and BoltzTraP2 26.3.1", "known_error": "In our only tests with gaps over 1 eV in r²SCAN, on three oxides and TiCoSb, whose gaps reach 2.2 eV, it fell short of all 14 measured coefficients, typically by a third. Our checks add no k-points between the lines that a note describes, so a value can occasionally be off by several times what they show, above all where many bands cross near an edge, as in a supercell."}, "notes": ["Each mass is that of one parabolic band with as many holes and the same conductivity or Seebeck coefficient.", "The values without an axis are for grains of all orientations side by side. In so low a symmetry the axes are the conductivity's principal ones, which are found anew at each doping and temperature.", "While one sign of carrier conducts, the coefficient depends on how the relaxation time changes with energy, and not on its length. The second set of values has scattering in proportion to the density of states, which in doped crystals missed measurements by more, nearly always falling short, and sometimes had the wrong sign.", "The highest power factor is sought among the dopings of 10¹⁷ to 10²¹ per cm³ that give the coefficient the carriers' own sign, and leave the Fermi level within 0.5 eV of the gap.", "Doping only moves the Fermi level in the static crystal's bands, which is crude at 10²¹ per cm³. Phonon drag and polarons are left out, and whether the crystal can be so doped or so heated isn't calculated.", "The remaining notes are on the crystal's structure and ground state.", "The gap in r²SCAN+rVV10 is typically 20 to 30% too narrow, by our tests."], "caution": "Some of these results are doubtful; see the notes after them.", "structure": {"cell": {"a": 14.471, "b": 3.525, "c": 9.417, "beta": 109.75}, "sites": [["Pt", "4i", 0.1224, 0, 0.4894], ["Ge", "4i", 0.4201, 0, 0.1913], ["Se", "4i", 0.4051, 0, 0.6986], ["S", "4i", 0.1271, 0, 0.9644], ["S", "4i", 0.3278, 0, 0.3407]], "relaxed_in": "r²SCAN+rVV10", "starting_structure": "a calculated one from the Open Quantum Materials Database"}, "values": {"net_doping_per_cm3": [1e+18, 1e+19, 1e+20, 1e+21], "seebeck_coefficient_microvolt_per_K": {"300 K": [499, 303, 126, 36], "600 K": [588, 390, 200, 73], "900 K": [627, 454, 262, 110]}, "seebeck_coefficient_with_scattering_by_density_of_states_microvolt_per_K": {"300 K": [452, 257, null, -31], "600 K": [530, 332, 141, -19], "900 K": [504, 382, 188, 13]}, "seebeck_coefficient_by_axis_microvolt_per_K": {"best conducting": {"300 K": [490, 294, null, null], "600 K": [null, null, null, null], "900 K": [null, null, null, null]}, "second": {"300 K": [506, 310, null, null], "600 K": [null, null, null, null], "900 K": [null, null, null, null]}, "third": {"300 K": [505, 309, null, 6], "600 K": [586, null, null, 32], "900 K": [null, null, null, 66]}}, "conductivity_over_relaxation_time_1e18_per_ohm_m_s": {"300 K": [0.029, 0.29, null, null], "600 K": [null, null, null, null], "900 K": [null, null, null, null]}, "conductivity_over_relaxation_time_by_axis_1e18_per_ohm_m_s": {"best conducting": {"300 K": [0.039, 0.39, null, null], "600 K": [null, null, null, null], "900 K": [null, null, null, null]}, "second": {"300 K": [0.026, 0.26, null, null], "600 K": [null, null, null, null], "900 K": [null, null, null, null]}, "third": {"300 K": [0.021, 0.21, null, 9.2], "600 K": [0.019, null, null, 8.1], "900 K": [null, null, null, 6.6]}}, "undoped_seebeck_coefficient_microvolt_per_K": {"600 K": null, "900 K": null}, "undoped_seebeck_coefficient_with_scattering_by_density_of_states_microvolt_per_K": {"600 K": -797, "900 K": -557}, "undoped_seebeck_coefficient_by_axis_microvolt_per_K": {"best conducting": {"600 K": null, "900 K": null}, "second": {"600 K": null, "900 K": null}, "third": {"600 K": null, "900 K": -322}}, "undoped_conductivity_over_relaxation_time_1e18_per_ohm_m_s": {"600 K": 8.1e-05, "900 K": 0.0053}, "undoped_conductivity_over_relaxation_time_by_axis_1e18_per_ohm_m_s": {"best conducting": {"600 K": 9.4e-05, "900 K": 0.0064}, "second": {"600 K": 8.7e-05, "900 K": 0.0057}, "third": {"600 K": 6.2e-05, "900 K": 0.0038}}, "undoped_carriers_of_each_sign_per_cm3": {"600 K": 960000000000000.0, "900 K": 7.4e+16}, "fermi_level_below_the_valence_band_top_eV": {"300 K": [-0.08, -0.02, 0.07, 0.27], "600 K": [-0.23, -0.11, 0.03, 0.24], "900 K": [-0.41, -0.23, -0.04, 0.19]}, "conductivity_mass_in_electron_masses": {"300 K": [0.99, 0.99, null, null], "600 K": [null, null, null, null], "900 K": [null, null, null, null]}, "seebeck_mass_in_electron_masses": {"300 K": [1.0, 1.0, 1.0, 1.2], "600 K": [1.0, 1.0, 1.0, 1.2], "900 K": [1.1, 1.1, 1.2, 1.4]}, "highest_power_factor_over_relaxation_time_1e10_W_per_m_K2_s": {"300 K": null, "600 K": null, "900 K": null}, "doping_at_that_power_factor_per_cm3": {"300 K": null, "600 K": null, "900 K": null}, "seebeck_coefficient_at_that_power_factor_microvolt_per_K": {"300 K": null, "600 K": null, "900 K": null}, "gap_of_these_bands_eV": 1.11}, "ground_state": {"method": "r²SCAN+rVV10", "program": "dft", "energy_above_hull_meV_per_atom": 78, "magnetic_order": "none"}, "notes_on_the_results": {"notes": ["The undoped crystal's own electrons and holes change the coefficient by 10 μV/K or more up to 10¹⁸ per cm³ at 900 K, and the second set's often at heavier doping and lower temperature too. Those values hang on the gap, and on giving electrons and holes the same relaxation time. r²SCAN usually makes a gap too narrow. HSE06 gives these bands a gap of 1.72 eV.", "The bands have a gap of 1.11 eV, against a gap of 1.16 eV without spin–orbit coupling.", "Within 0.3 eV of their top, the valence bands have maxima at the zone-boundary point k = (0, 0, 0.5) (one valley) and at the zone-boundary point k = (0, 0, 0.5) (one valley, 0.26 eV lower). Here k is in the reciprocal axes of the conventional cell. Valleys with a barrier of under 15 meV between them count as one. Where two bands cross, the interpolation can make the crossing look like a valley.", "The sums count the calculated bands' states within 1.2 eV of the band edges, with BoltzTraP2's limit on the Fermi function's argument (fd._FD_XMAX) set to 60. For the second set, our script finds the mean squared velocity at each energy in bins of 0.005 meV, on up to eight randomly shifted k-meshes.", "BoltzTraP2 interpolated the bands from 1,935 k-points that symmetry leaves distinct, and misses further points near the edges by about 1 meV. The crystal's lattice planes lie up to 8.9 Å apart, so each k-point near a band edge was put on a line of 16 across the zone, at right angles to those planes. As a check, the sums were repeated with lines of half as many, and with a Fourier series that is smoother from one line to the next, each time with other random shifts. That changes the given tables of Seebeck coefficients and conductivities by 5% or less, with a coefficient's size taken as at least 86 μV/K and at most 500. Any that it changes by over 5%, or doesn't give, is null, as is an axis's coefficient wherever its conductivity is. So is any mass or power factor that rests on one, or itself changes by over 10%, or whose best doping isn't settled.", "The undoped values hang on the gap, and the coefficient above all on the assumption that electrons and holes have the same relaxation time. At 600 and 900 K they hold only for a perfect crystal, since a real one's defects can outnumber so few carriers. At 300 K so few carriers cross the gap that they aren't given."]}, "run_times": {"this_property": ["r²SCAN single point, 2 runs (10 atoms): 10 s (60 k-points) and 18 s (180 k-points) on 4 vCPUs (AMD EPYC).", "r²SCAN single point with band energies (10 atoms, 60 k-points, bands at 87 k-points): 8 s on 16 vCPUs (AMD EPYC).", "r²SCAN single point with band energies (10 atoms, 60 k-points, bands at 5 k-points): 10 s on 4 vCPUs (AMD EPYC).", "r²SCAN+SOC single point with band energies, 3 runs (10 atoms, 60 k-points): from 25 s (bands at 56 k-points) to 61 s (bands at 110 k-points) on 16 vCPUs (Intel Xeon), summing to 2.0 min.", "r²SCAN+SOC single point with band energies, 8 runs (10 atoms, 60 k-points, bands at 219 k-points): 64 s to 2.3 min each on 16 vCPUs (Intel Xeon), summing to 13 min.", "BoltzTraP2, band interpolation and Boltzmann transport, 3 runs (10 atoms, 9 bands): from 19 s (979 irreducible k-points) to 32 s (1,935 irreducible k-points) on 4 vCPUs (AMD EPYC), summing to 79 s.", "BoltzTraP2, band interpolation and search for valleys (10 atoms, 9 bands, 189 irreducible k-points): 2 s on 4 vCPUs (Intel Xeon).", "Together these used 4.1 vCPU-hours."]}}